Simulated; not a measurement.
{"formula": "PtTe2", "space_group": "P-3m1", "property": "shifts of the vibrations at Γ with pressure", "method": {"name": "harmonic modes at Γ, from force constants by displacements in r²SCAN+rVV10, in cells with 2% less and more volume, with the shape and atoms relaxed", "program": "The DFT code, with our own scripts for the modes and their slopes", "known_error": "In our only test on a metal, Sb, the slope was nearly twice the measured one, while in 14 insulators without moments, half of 62 measured slopes, all under 10 cm⁻¹ per GPa, were met within 0.4."}, "notes": ["A Grüneisen parameter is −d ln ν/d ln V, and a slope is that times the frequency over the bulk modulus, both at zero pressure and 0 K.", "In our tests, two codes' Grüneisen parameters differed by up to 0.15 for lines above 170 cm⁻¹, and mostly by up to 0.4 for those from 90 to 150, and none under 90 was compared. For a line near 90 cm⁻¹ that pressure softens fast, they were −5.9 and −4.4.", "The k-points can move a metal's low modes far: in our tests a denser mesh raised one by half in one metal, and made a large imaginary one real in another.", "The values leave out spin–orbit coupling."], "caution": "Some of these results are doubtful; see the notes after them.", "structure": {"cell": {"a": 4.041, "c": 5.301}, "sites": [["Pt", "1a", 0, 0, 0], ["Te", "2d", "1/3", "2/3", 0.2569]], "relaxed_in": "r²SCAN+rVV10", "starting_structure": "a measured one from the Crystallography Open Database"}, "values": {"highest_mode_slope_cm-1_per_GPa": 2.2, "highest_mode_gruneisen_parameter": 0.58, "least_gruneisen_parameter_of_modes_from_50_cm-1": -0.4, "modes": [{"frequency_cm-1": 110, "symmetry": "Eg", "allowed_in": "Raman", "gruneisen_parameter": -0.4, "slope_cm-1_per_GPa": -0.9, "kinetic_energy_and_motion": "Te 100%"}, {"frequency_cm-1": 155, "symmetry": "A1g", "allowed_in": "Raman", "gruneisen_parameter": 0.6, "slope_cm-1_per_GPa": 2.2, "kinetic_energy_and_motion": "Te 100%"}, {"frequency_cm-1": 166, "symmetry": "A2u", "allowed_in": "infrared", "gruneisen_parameter": 0.2, "slope_cm-1_per_GPa": 0.9, "kinetic_energy_and_motion": "Pt 57%, Te 43%"}, {"frequency_cm-1": 170, "symmetry": "Eu", "allowed_in": "infrared", "gruneisen_parameter": 0.58, "slope_cm-1_per_GPa": 2.2, "kinetic_energy_and_motion": "Pt 57%, Te 43%; stretches Pt–Te"}], "bulk_modulus_GPa": 45, "percent_change_of_axes_for_1_percent_of_volume": {"a": 0.07, "c": 0.85}}, "ground_state": {"method": "r²SCAN+rVV10", "program": "dft", "energy_above_hull_meV_per_atom": 0, "magnetic_order": "none"}, "notes_on_the_results": {"notes": ["If it's really a metal, free electrons largely hide the infrared lines.", "A separate calculation of its harmonic spectrum, by frozen waves, found no imaginary mode at its own wavevectors."]}, "run_times": {"this_property": ["r²SCAN+rVV10 relaxation in a fixed cell, 7 runs (3 atoms, 3,757 k-points): from 6 s (1 step) to 18 s (4 steps) on 16 vCPUs (AMD EPYC), summing to 82 s.", "r²SCAN+rVV10 finite-difference Γ-point phonons with their ground state, 3 runs (3 atoms, 3,328 k-points): 31 to 92 s each on 16 vCPUs (AMD EPYC), summing to 2.6 min.", "Together these used 64 vCPU-minutes."]}}